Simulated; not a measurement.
{"material": "amorphous Hf₅₂Si₃₉Nb₉ oxide", "family": "amorphous high-κ oxides", "design": {"base": "Hf", "second": "Nb", "second_percent": 9, "third": "Si", "third_percent": 39, "fourth": null, "fourth_percent": 0, "nitrogen": 0}, "nominal_atomic_percent": {"Hf": 17.08, "Nb": 2.96, "O": 67.16, "Si": 12.81}, "method": "One cell of this glass, which learned potentials quenched from the melt and DFT then relaxed. One cell's values scatter about the glass's. Springs kept the hot anions from pairing. So fast a quench leaves more disorder than a real glass has, and the composition may really crystallise or unmix. VASP then calculated the cells in r²SCAN+rVV10 at one k-point, without spin. A cell counts as relaxed if no force is over 0.15 eV/Å. A learned potential proposes how the ions follow a strain or a field, and directions in which it slides are pinned. That can leave one cell's modulus a fifth too high. The moduli are Voigt's averages, an upper bound. Neighbours are counted within 1.32 times the cation's usual distance to its three nearest anions, and their means are over the cations. The mean bond length averages each kind of bond's median. The formation energy is from the elements' crystals and molecules, whose runs had their own cutoff and k-meshes, with no correction. The electrons' responses are plain r²SCAN's. The spectrum is of independent electrons on a finer mesh, with the empty bands raised by HSE06's shift. Tauc's line is fitted where α is 30,000 to 200,000 per cm, and no gap is given where it ends well below the cells' lowest transitions. The index is at 633 nm, from ε∞ in a finite field, with that spectrum's dispersion.", "check_against_measurements": {"summary": "Against measurements on dense films and bulk glasses of oxides and oxynitrides, this method's mean error, and its root-mean-square error in a change, were: density 1% low and 5% (45 cases); Young's modulus 18% low and 21% (29 cases); index 1% high and 3% (34 cases); dielectric constant κ 3% low and 37% (76 cases); Tauc gap 13% low and 23% (31 cases, and 1 with no value). Over amorphous materials of all sorts, they were 1% high and 2% for 50 bond lengths, and 1% high and 13% for 53 coordination numbers. No formation energy or thermal conductivity was compared.", "properties": {"density": {"bar": "met", "least_change_taken_as_resolved": "12%"}, "Young's modulus": {"bar": "missed, with an error in a change of 21% (23% among films), against a bar of 11% and 64% for predicting no change", "least_change_taken_as_resolved": "26%"}, "refractive index": {"bar": "missed, with an error in a change of 4.1% among films, against a bar of 3.5% and 19% for predicting no change", "least_change_taken_as_resolved": "7%"}, "dielectric constant κ": {"bar": "missed, with an error in a change of 37% (45% among films), against a bar of 15% and 90% for predicting no change", "least_change_taken_as_resolved": "57%"}, "Tauc gap": {"bar": "missed, with an error in a change of 23%, against a bar of 9% and 39% for predicting no change", "least_change_taken_as_resolved": "26%"}, "mean bond length": {"bar": "missed, with an error in a change of 2.7% among films, against a bar of 2% and 22% for predicting no change", "least_change_taken_as_resolved": "4%"}, "mean coordination number": {"bar": "missed, with an error in a change of 13% (15% among films), against a bar of 10% and 69% for predicting no change", "least_change_taken_as_resolved": "17%"}}}, "atoms_in_the_cell": {"Hf": 17, "Nb": 4, "O": 68, "Si": 12}, "density_g_per_cm3": 5.56, "youngs_modulus_gpa": 86.94, "mean_coordination": 5.152, "mean_bond_length_angstrom": 1.943, "formation_energy_ev_per_atom": -3.283, "static_dielectric_constant": 9.89, "refractive_index": 1.816, "tauc_gap_ev": 5.1, "bulk_modulus_gpa": 65.872, "shear_modulus_gpa": 33.96, "electronic_dielectric_constant": 3.213, "hse06_gap_between_levels_at_gamma_ev": 4.956, "failures": [], "structure_from_the_learned_potential": {"cubic_cell_side_angstrom": 11.358, "positions_angstrom": {"Hf": [[4.144, 0.913, 5.245], [9.384, 7.937, 4.431], [5.128, 3.597, 3.393], [2.607, 7.829, 0.416], [4.21, 7.083, 3.114], [8.129, 9.167, 9.763], [3.449, 8.031, 8.636], [8.169, 3.242, 9.152], [5.729, 11.029, 7.747], [5.957, 0.618, 2.235], [10.298, 8.099, 1.031], [1.517, 1.991, 10.958], [7.049, 2.3, 5.987], [9.509, 0.151, 6.953], [2.18, 4.1, 4.169], [6.9, 7.618, 7.034], [9.628, 2.024, 1.483]], "Nb": [[2.543, 10.746, 2.269], [10.341, 5.119, 3.021], [2.069, 11.134, 7.966], [1.303, 7.145, 5.502]], "O": [[3.573, 2.781, 4.76], [2.39, 0.914, 9.319], [9.492, 1.951, 8.279], [6.718, 10.573, 3.419], [3.868, 6.652, 10.207], [5.884, 1.701, 4.297], [9.081, 2.142, 10.884], [5.303, 10.452, 5.679], [0.847, 8.537, 1.067], [11.248, 3.196, 6.86], [5.306, 11.185, 9.651], [3.905, 0.245, 3.259], [3.67, 10.029, 7.932], [5.28, 8.383, 4.033], [10.379, 6.206, 1.476], [2.487, 6.022, 1.401], [0.631, 4.347, 2.908], [9.531, 8.817, 2.691], [3.752, 9.21, 10.551], [2.313, 3.718, 11.231], [10.995, 6.758, 4.119], [0.966, 9.72, 8.6], [10.904, 7.489, 8.398], [6.467, 5.986, 10.729], [7.823, 7.212, 8.85], [10.427, 9.036, 10.429], [1.564, 7.719, 9.99], [6.463, 9.195, 10.824], [0.099, 2.042, 0.916], [8.994, 7.305, 6.513], [6.831, 2.002, 9.923], [1.439, 5.304, 5.594], [2.211, 0.312, 0.756], [5.654, 2.548, 1.89], [9.529, 9.627, 7.775], [8.706, 4.962, 9.961], [0.133, 1.975, 4.555], [2.476, 0.445, 6.256], [9.947, 0.642, 2.858], [6.935, 3.934, 4.566], [1.043, 11.058, 3.419], [3.704, 5.325, 4.035], [3.148, 3.563, 2.349], [8.338, 11.118, 10.01], [8.602, 7.514, 11.166], [4.594, 4.749, 0.558], [3.15, 8.983, 2.098], [5.05, 7.487, 7.742], [0.396, 2.718, 9.479], [5.924, 5.649, 3.105], [5.227, 1.499, 6.856], [10.36, 10.99, 5.24], [6.925, 9.46, 8.07], [2.192, 7.576, 7.099], [0.113, 0.687, 7.667], [4.95, 10.898, 0.9], [7.262, 3.565, 7.458], [7.533, 0.474, 6.954], [4.753, 7.292, 1.124], [7.484, 8.872, 5.301], [8.441, 6.232, 3.804], [7.646, 0.8, 1.041], [2.475, 7.642, 4.236], [6.549, 6.238, 5.679], [10.06, 4.3, 4.82], [9.233, 3.753, 2.268], [11.083, 8.466, 5.894], [9.118, 1.988, 5.678]], "Si": [[0.265, 8.519, 9.451], [10.129, 8.213, 7.196], [7.953, 6.339, 10.24], [10.452, 2.915, 5.454], [6.204, 9.6, 4.568], [7.829, 1.065, 10.79], [5.109, 10.108, 10.845], [3.055, 4.518, 1.035], [11.043, 0.446, 4.004], [4.998, 6.186, 11.293], [7.03, 5.565, 4.318], [11.11, 2.218, 8.144]]}}, "structure_relaxed_by_dft": {"cubic_cell_side_angstrom": 11.3, "positions_angstrom": {"Hf": [[4.064, 0.824, 5.125], [9.366, 7.961, 4.449], [5.093, 3.565, 3.354], [2.702, 7.814, 0.449], [4.209, 7.024, 3.104], [8.114, 9.147, 9.702], [3.435, 7.973, 8.582], [8.105, 3.27, 9.097], [5.664, 10.962, 7.669], [5.871, 0.596, 2.212], [10.382, 8.228, 1.073], [1.506, 1.949, 10.928], [6.952, 2.282, 5.946], [9.406, 0.145, 6.937], [2.15, 4.017, 4.12], [6.891, 7.565, 7.008], [9.519, 2.076, 1.453]], "Nb": [[2.309, 10.504, 2.214], [10.317, 5.154, 2.962], [2.056, 11.084, 7.901], [1.3, 7.059, 5.495]], "O": [[3.533, 2.708, 4.691], [2.383, 0.926, 9.249], [9.397, 1.933, 8.237], [6.691, 10.487, 3.358], [3.893, 6.612, 10.14], [5.817, 1.654, 4.216], [8.99, 2.186, 10.801], [5.272, 10.364, 5.611], [1.008, 8.877, 1.221], [11.152, 3.186, 6.844], [5.298, 11.126, 9.581], [3.726, 0.105, 3.204], [3.659, 9.967, 7.857], [5.335, 8.256, 4.052], [10.553, 6.344, 1.49], [2.509, 6.008, 1.414], [0.617, 4.294, 2.837], [9.553, 8.865, 2.712], [3.748, 9.148, 10.471], [2.243, 3.715, 11.157], [10.968, 6.752, 4.145], [1.022, 9.627, 8.552], [10.805, 7.456, 8.472], [6.53, 5.928, 10.725], [7.799, 7.177, 8.826], [10.447, 9.144, 10.441], [1.503, 7.675, 10.097], [6.447, 9.106, 10.746], [0.064, 1.974, 0.923], [8.983, 7.249, 6.5], [6.737, 2.047, 9.856], [1.434, 5.218, 5.553], [2.184, 0.24, 0.74], [5.576, 2.521, 1.828], [9.48, 9.574, 7.786], [8.764, 4.958, 9.907], [0.097, 1.931, 4.564], [2.41, 0.406, 6.171], [9.743, 0.733, 2.884], [6.928, 3.887, 4.516], [0.875, 10.949, 3.39], [3.684, 5.245, 3.986], [3.117, 3.512, 2.303], [8.267, 11.1, 9.943], [8.684, 7.519, 11.117], [4.573, 4.697, 0.518], [3.29, 8.853, 2.142], [5.032, 7.446, 7.688], [0.357, 2.656, 9.468], [5.914, 5.591, 3.068], [5.145, 1.462, 6.765], [10.179, 10.878, 5.204], [6.898, 9.41, 8.008], [2.136, 7.447, 7.138], [0.087, 0.66, 7.625], [4.95, 10.822, 0.858], [7.192, 3.564, 7.401], [7.451, 0.473, 6.906], [4.786, 7.231, 1.1], [7.504, 8.846, 5.286], [8.425, 6.252, 3.76], [7.578, 0.837, 1.032], [2.504, 7.599, 4.275], [6.56, 6.185, 5.645], [10.009, 4.288, 4.745], [9.176, 3.873, 2.141], [11.074, 8.44, 5.936], [9.032, 1.988, 5.659]], "Si": [[0.28, 8.505, 9.462], [10.099, 8.159, 7.215], [8.009, 6.328, 10.223], [10.364, 2.915, 5.429], [6.205, 9.524, 4.525], [7.733, 1.1, 10.721], [5.109, 10.041, 10.763], [3.032, 4.489, 1.006], [10.861, 0.437, 3.99], [5.031, 6.128, 11.216], [7.033, 5.526, 4.273], [11.02, 2.192, 8.117]]}}, "run_times": ["melt and quench on the learned potential PET-MAD-S 1.6 (with VASP's single points, to correct its pressure), 6 runs (97 to 101 atoms): 4,630 to 7,838 s each on 4 vCPUs (AMD EPYC, Intel Xeon).", "r²SCAN+rVV10 relaxation in VASP, 6 runs (97 to 101 atoms): 408 to 1,098 s each on 16 vCPUs (AMD EPYC, Intel Xeon).", "r²SCAN response to a field in VASP, 4 runs (97 to 101 atoms): 1,127 to 2,986 s each on 16 vCPUs (AMD EPYC, Intel Xeon).", "r²SCAN response to a field in VASP (again, by damped steps, as the Born charges had missed their sum rule), 2 runs (97 to 98 atoms): 3,196 to 4,072 s each on 16 vCPUs (AMD EPYC).", "r²SCAN+rVV10 force constants in VASP, 4 runs (97 to 101 atoms): 664 to 1,348 s each on 16 vCPUs (AMD EPYC).", "r²SCAN+rVV10 elastic constants in VASP, 6 runs (97 to 101 atoms): 755 to 2,467 s each on 16 vCPUs (AMD EPYC, Intel Xeon).", "HSE06 levels in VASP, 4 runs (97 to 101 atoms): 130 to 296 s each on 16 vCPUs (AMD EPYC, Intel Xeon).", "r²SCAN optical spectrum in VASP, 4 runs (97 to 101 atoms): 634 to 1,210 s each on 16 vCPUs (AMD EPYC, Intel Xeon)."]}